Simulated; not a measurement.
{"formula": "FeCoSi", "space_group": "P-62m", "property": "magnetic moments under pressure", "method": {"name": "r²SCAN, from cells of slightly less and more volume with the shape and atoms relaxed, at 0 K", "program": "dft", "known_error": "In our tests of r²SCAN on three strongly magnetic metals, the net moment's fall with pressure was within 12% of the measured one in two of them, but three times too small in YFe₂, and in 29 crystals whose d ln m/d ln V was 1 or more, another meta-GGA found no magnetic order in half, and typically differed by a factor of two in the rest."}, "notes": ["The remaining notes are on the crystal's structure and ground state.", "r²SCAN puts the magnetic metals Cr, Fe and Co too low in energy beside many of their compounds, so one that has been made can seem unstable, most of all where that element is among its competing phases.", "r²SCAN can give a metal moments that are too large, or that the real one lacks, and can choose the wrong order."], "structure": {"cell": {"a": 5.916, "c": 3.375}, "sites": [["Fe", "3f", 0.4139, 0, 0], ["Co", "3g", 0.7457, 0, 0.5], ["Si", "1a", 0, 0, 0], ["Si", "2d", "1/3", "2/3", 0.5]], "relaxed_in": "r²SCAN", "starting_structure": "a calculated one from the Open Quantum Materials Database"}, "values": {"log_moment_slope_with_log_volume": 0.61, "hydrostatic_bulk_modulus_GPa": 203}, "ground_state": {"method": "r²SCAN", "program": "dft", "energy_above_hull_meV_per_atom": 109, "magnetic_order": "ferromagnetic"}, "notes_on_the_results": {"notes": ["With 2% less and more volume (steps of 0.02 in ln V), and the shape and atoms relaxed, in the same magnetic order, the pressure changes by +4.25 and −3.87 GPa, which is a bulk modulus of 203 GPa. Each 1% of volume changes a by 0.29% and c by 0.41%.", "The integral of the spin density's size, which is 1.22 μB per atom, changes by −1.21% when squeezed and by +1.22% when stretched, so d ln m/d ln V is 0.61. The net moment changes by −0.027 and +0.027 μB per formula unit."]}, "run_times": {"this_property": ["r²SCAN relaxation in a fixed cell, 5 runs (9 atoms, 1,215 k-points, spin-polarised): from 18 s to 66 s (both of those: 3 steps) on 16 vCPUs, summing to 3.2 min."]}}